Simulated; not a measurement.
{"formula": "Cd2Sn2As3P", "space_group": "C2", "property": "effective masses", "method": {"name": "r²SCAN+rVV10 without spin–orbit coupling or phonons, as the bare bands' conductivity masses, averaged over each edge's carriers at 300 K", "program": "The DFT code and BoltzTraP2 26.3.1"}, "notes": ["A carrier's mass is the harmonic mean over directions.", "The distance to the next band is the least at one k-point, among the states within 0.1 eV of the edge.", "A density-of-states mass gives the effective density of states at 300 K, and can lie under the conductivity mass where a band isn't parabolic.", "Spin–orbit coupling on its heavy atoms can change the masses markedly.", "The remaining notes are on the crystal's structure and ground state.", "The ground state's two gaps alone don't show whether spin–orbit coupling has inverted the bands."], "caution": "Some of these results are doubtful; see the notes after them.", "structure": {"cell": {"a": 13.291, "b": 6.078, "c": 6.043, "beta": 116.79}, "sites": [["Cd", "4c", 0.1204, 0, 0.8606], ["Sn", "4c", 0.1243, 0.4886, 0.3774], ["As", "2a", 0, 0.7381, 0], ["As", "4c", 0.2502, 0.7404, 0.7494], ["P", "2b", 0, 0.2542, 0.5]], "relaxed_in": "r²SCAN+rVV10", "starting_structure": "a calculated one from the Open Quantum Materials Database"}, "values": {"electron_mass_mₑ": 0.029, "electron_masses_by_direction_mₑ": {"at 5° from the normal to the bc plane": 0.024, "at 5° from c": 0.032, "along b": 0.034}, "electron_density_of_states_mass_mₑ": 0.025, "effective_density_of_conduction_states_at_300_K_per_cm3": 9.7e+16, "conduction_bottom_at": "Γ", "distance_to_the_next_conduction_band_eV": 1.3, "hole_mass_mₑ": 0.31, "hole_masses_by_direction_mₑ": {"at 5° from a": 0.2, "at 5° from the normal to the ab plane": 0.4, "along b": 0.41}, "hole_density_of_states_mass_mₑ": 0.4, "effective_density_of_valence_states_at_300_K_per_cm3": 6.3e+18, "valence_top_at": "Γ", "distance_to_the_next_valence_band_eV": 0.05}, "ground_state": {"method": "r²SCAN+rVV10", "program": "dft", "energy_above_hull_meV_per_atom": 2, "magnetic_order": "none"}, "notes_on_the_results": {"notes": ["The gap of these bands, 0.17 eV, is well under HSE06's with spin–orbit coupling, 0.44, so a light band's mass is probably too light.", "The remaining notes are on the crystal's structure and ground state.", "In r²SCAN+rVV10, a gap as narrow as this crystal's is often half the real one, or less."], "on_the_method": {"known_error": "These bands' gap is far from HSE06's, which our tests don't cover, and a light band's mass can then be off by a factor of two or more."}}, "run_times": {"this_property": ["r²SCAN+rVV10 single point with band energies, 5 runs (8 atoms, 120 k-points): from 17 s (bands at 269 k-points) to 33 s (bands at 320 k-points) on 16 vCPUs (AMD EPYC), summing to 2.0 min.", "r²SCAN+rVV10 single point with band energies (8 atoms, 120 k-points, bands at 25 k-points): 18 s on 4 vCPUs (AMD EPYC).", "BoltzTraP2, band interpolation and Boltzmann transport (8 atoms, 4 bands, 581 irreducible k-points): 26 s on 4 vCPUs (Intel Xeon).", "Together these used 35 vCPU-minutes."]}}